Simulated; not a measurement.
{"formula": "ScTi2N2", "space_group": "Immm", "property": "Raman spectrum", "method": {"name": "harmonic modes at Γ, from force constants by perturbation theory in r²SCAN", "program": "The DFT code, with our own scripts for the modes and their symmetries", "known_error": "In our tests on 8 metals, half of 23 measured Raman lines were met within 2.1%, but three were 13 to 15% off."}, "notes": ["Only a few kinds of bond are examined in naming a mode's motion, so it may also stretch others.", "The lines' areas aren't calculated.", "The k-points can move a metal's low modes far: in our tests a denser mesh raised one by half in one metal, and made a large imaginary one real in another."], "caution": "Some of these results are doubtful; see the notes after them.", "values": {"lines_allowed_by_symmetry": 6, "strongest_line_cm-1": null, "strongest_line_percent_of_area": null, "strongest_line_efficiency_1e-9_per_cm_per_sr": null, "total_efficiency_1e-9_per_cm_per_sr": null, "lines": [{"frequency_cm-1": 270, "symmetry": "Ag", "kinetic_energy_and_motion": "Ti 96%"}, {"frequency_cm-1": 304, "symmetry": "B2g", "kinetic_energy_and_motion": "Ti 99%"}, {"frequency_cm-1": 319, "symmetry": "B3g", "kinetic_energy_and_motion": "Ti 85%, N 15%"}, {"frequency_cm-1": 550, "symmetry": "B2g", "kinetic_energy_and_motion": "N 99%; stretches Ti–N"}, {"frequency_cm-1": 554, "symmetry": "B3g", "kinetic_energy_and_motion": "N 85%, Ti 15%; stretches Ti–N"}, {"frequency_cm-1": 562, "symmetry": "Ag", "kinetic_energy_and_motion": "N 96%; stretches Ti–N"}], "optical_modes_by_where_symmetry_allows_them": {"Raman": "2Ag + 2B2g + 2B3g", "infrared": "2B1u + 2B2u + 2B3u"}}, "structure": {"cell": {"a": 3.111, "b": 4.126, "c": 9.604}, "sites": [["Sc", "2a", 0, 0, 0], ["Ti", "4i", 0, 0, 0.3107], ["N", "4j", 0.5, 0, 0.1678]], "relaxed_in": "r²SCAN", "starting_structure": "a calculated one from the Alexandria database"}, "ground_state": {"method": "r²SCAN", "program": "dft", "energy_above_hull_meV_per_atom": 49, "magnetic_order": "none"}, "notes_on_the_results": {"notes": ["In r²SCAN the crystal has no gap, so any laser would be in resonance.", "A separate calculation of its harmonic spectrum, by frozen waves, found no imaginary mode at its own wavevectors."]}, "run_times": {"this_property": ["r²SCAN DFPT Γ-point phonons with their ground state (5 atoms, 1,536 k-points): 4.0 min on 16 vCPUs (Intel Xeon)."]}}